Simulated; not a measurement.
{"formula": "C16H14F3N5O", "space_group": "P2_1", "property": "spin–orbit splittings at the band edges", "method": {"name": "r²SCAN with spin–orbit coupling", "program": "dft", "known_error": "In our tests on 11 semiconductors with no atom heavier than tellurium, r²SCAN's split-off energies were typically 5% under the measured ones (in Carrier and Wei, arXiv:cond-mat/0403409), while its gaps are usually too narrow, and its spin splittings have had only one test against measurement (Sakano et al., arXiv:1205.3005)."}, "notes": ["The bands, and so the gap, were made self-consistent with spin–orbit coupling, with no atom moved.", "Coordinates of k are in the reciprocal axes of the conventional cell.", "The remaining notes are on the crystal's structure and ground state.", "In a crystal of molecules, the gap in r²SCAN+rVV10 was typically 35 to 45% narrower than by G₀W₀ in our tests."], "structure": {"cell": {"a": 7.117, "b": 8.245, "c": 12.887, "beta": 101.24}, "sites": [["C", "2a", 0.0373, 0, 0.4941], ["C", "2a", 0.0896, 0.2028, 0.9127], ["C", "2a", 0.1036, 0.0544, 0.8647], ["C", "2a", 0.1375, 0.5866, 0.6861], ["C", "2a", 0.1612, 0.3358, 0.8677], ["C", "2a", 0.1817, 0.037, 0.7756], ["C", "2a", 0.2346, 0.8441, 0.4435], ["C", "2a", 0.246, 0.3268, 0.7794], ["C", "2a", 0.2536, 0.174, 0.7345], ["C", "2a", 0.3123, 0.4753, 0.7267], ["C", "2a", 0.332, 0.4848, 0.2493], ["C", "2a", 0.3427, 0.319, 0.3901], ["C", "2a", 0.366, 0.9655, 0.1431], ["C", "2a", 0.4075, 0.3612, 0.1977], ["C", "2a", 0.4659, 0.5734, 0.8047], ["C", "2a", 0.4549, 0.2138, 0.2484], ["H", "2a", 0.0238, 0.2156, 0.9811], ["H", "2a", 0.0483, 0.5683, 0.4606], ["H", "2a", 0.0735, 0.6289, 0.7516], ["H", "2a", 0.185, 0.9205, 0.7377], ["H", "2a", 0.1828, 0.6907, 0.6446], ["H", "2a", 0.3147, 0.1628, 0.6644], ["H", "2a", 0.2596, 0.0375, 0.0903], ["H", "2a", 0.2986, 0.602, 0.2117], ["H", "2a", 0.3478, 0.7572, 0.4437], ["H", "2a", 0.3158, 0.3006, 0.4693], ["H", "2a", 0.2967, 0.9113, 0.2032], ["H", "2a", 0.3974, 0.6232, 0.8665], ["H", "2a", 0.4163, 0.8703, 0.0963], ["H", "2a", 0.4675, 0.5082, 0.6211], ["O", "2a", 0.3866, 0.4195, 0.6393], ["N", "2a", -0.0088, 0.5029, 0.612], ["N", "2a", 0.1345, 0.902, 0.3542], ["N", "2a", 0.1811, 0.9011, 0.5324], ["N", "2a", 0.2975, 0.4634, 0.3464], ["N", "2a", 0.4198, 0.196, 0.3463], ["F", "2a", 0.0353, 0.9212, 0.9062], ["F", "2a", 0.1432, 0.4822, 0.9122], ["F", "2a", 0.4369, 0.3847, 0.0992]], "relaxed_in": "r²SCAN+rVV10", "starting_structure": "a measured one from the Crystallography Open Database"}, "values": {"r²SCAN_gap_without_the_coupling_eV": 3.55, "r²SCAN_gap_with_the_coupling_eV": 3.55, "valence_top_at": "zone-boundary point k = (0.5, 0, −0.5)", "conduction_bottom_at": "near k = (0.17, 0.33, −0.33)", "valence_spin_splitting_meV": 0, "valence_spin_splitting_coefficient_α_eV_Å": "under 0.05", "conduction_spin_splitting_meV": 0}, "ground_state": {"method": "r²SCAN+rVV10", "program": "dft", "energy_above_hull_meV_per_atom": 327, "magnetic_order": "none"}, "notes_on_the_results": {"notes": ["Without the coupling, neither edge is a threefold level that lies clear of the other bands, so no split-off energy is given.", "Spins at the valence edge: the band's two branches lie within 1 meV of each other. Near the zone-boundary point k = (0.5, 0, −0.5) they have no splitting that is linear in k, or one with a coefficient under 0.05 eV Å.", "Spins at the conduction edge: the band's two branches lie within 1 meV of each other. The edge is a valley away from the k-points at which time reversal makes them meet, so it has no linear coefficient.", "The remaining notes are on the crystal's structure and ground state.", "Its volume ends 8% smaller than in the measured structure from which it began. The calculation leaves out thermal and zero-point expansion."]}, "run_times": {"this_property": ["r²SCAN single point, 2 runs (78 atoms): 23 s (18 k-points) and 66 s (60 k-points) on 16 vCPUs (Intel Xeon).", "r²SCAN single point with band energies, 2 runs (78 atoms, 18 k-points): 80 s (bands at 35 k-points) and 86 s (bands at 61 k-points) on 16 vCPUs (Intel Xeon).", "r²SCAN+SOC single point with band energies (78 atoms, 18 k-points, with a search for the band edges over many further k-points): 5.5 min on 16 vCPUs (Intel Xeon).", "Together these used 2.6 vCPU-hours."]}}